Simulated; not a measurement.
{"subject": "Diffusion of one Co adatom on bare cubic TaN(100), distorted", "series": ["Adatoms on bare cubic TaN(100), distorted, in which the adatom changes", "Co adatoms on bare faces of compounds and semiconductors, in which the substrate changes"], "substrate": "The cell has Ta₄₈N₄₈ and one adatom, in 12.41 × 12.41 Å at 90°, and is 20.4 Å high. The slab was cut from the bulk crystal, with 3 atomic layers. The lowest is held at the bulk's places. The best arrangements from annealing with the learned potential PET-MAD-S were at most 0.01 eV lower in DFT. Its lattice constants are r²SCAN+rVV10's. Real cubic TaN has vacancies. This perfect, thin slab distorts, which in r²SCAN+rVV10 lifts one top N in four and lowers the energy by about 0.17 eV for each top Ta. That pattern is this cell's, not a measured one, and another functional or an adsorbate can change it. The clean slab was relaxed in each semilocal method, also from one random shake, which found nothing lower by over 0.02 eV.", "method": {"rev-vdW-DF2": "Plane-wave PAW in the DFT code, with a cutoff of 510 eV (the middle of a smooth one), 3 × 3 k-points centred on Γ, Gaussian smearing of 0.15 eV extrapolated to zero, and a dipole correction. Spin is collinear, with a free moment. Each site and saddle is converged to 0.03 eV/Å on DFT's own forces, and each saddle's DFT curvature along its path is negative or nearly zero, unless a doubt says otherwise. Forces had an SCF tolerance of 1e-6 eV an atom, which is looser than the default. Each energy had the default, and the program's search for lower electronic states. In a magnetic slab that search keeps the order of the slab's moments.", "r²SCAN+rVV10": "Converged in the same way in the same cell, with a cutoff of 510 eV. Its points began at rev-vdW-DF2's, and it had no search of its own for other sites or paths.", "RPBE": "Converged in the same way in the same cell, with a cutoff of 510 eV. rev-vdW-DF2's points didn't give its barriers, so it had a search of its own, from those paths.", "search": "The learned potential PET-OMat-S v1.0.0, corrected to this case's 152 rev-vdW-DF2 points, proposed the structures. From 21 unlike places it found 5 sites and traced 8 paths between sites. Exchange with the surface's atoms isn't covered. Every energy here is DFT's, but which sites a saddle joins, and the stability of each point in other directions, rest on that corrected potential.", "left_out": "The energies have no zero-point or thermal part, and no spin–orbit coupling. The cell is neutral, and the surface has no defects but those named."}, "known_errors": ["Against 87 measured barriers on flat faces, mostly of metals, r²SCAN+rVV10's median error is 26% (0.08 eV), more often too high than too low, which misses our mark of 20%. Between cases that share an adatom or a substrate and differ by over 0.1 eV, it has the right order in 169 of 186 pairs, with a mean error of 47% of the mean difference. The measurements have errors too, and those of different laboratories sometimes differ severalfold. Only 9 of them aren't on metals (Ge(001), Si(001), TiO2(110), graphene), and there the median error is 31% (0.09 eV), or 26% in PBEsol.", "Against 26 measured adsorption energies of metal atoms, nearly all on metals, r²SCAN+rVV10's median error is 26% (0.53 eV; always guessing the measured median gives 15%), and it binds too strongly in 21. That misses our mark of 10%.", "A harder search from other starts, begun on another potential, was made for 19 random cases of this sort (4 slower ones, on the less symmetric faces above all, had not ended, and may do worse). It changed 1 of 18 barriers by over 0.03 eV (+0.12 eV), and 3 more had a value in only one of the searches. Rearranged structures are only met by chance, and it met one over 0.1 eV below the usual search's lowest in 4 of those cases. In one its lowest site was 0.1 eV (3%) lower.", "Thicker or wider slabs of this sort weren't tried with an adatom."], "meanings": "An adsorption energy is from the clean slab and the free atom, and is negative where the atom binds. A barrier for hopping is the highest saddle on the lowest route that was found from the adatom's lowest site to a copy of it, less that site's energy. A structure counts as rearranged, and not as a site, if an atom of the slab has left its place, or if the adatom lies over 2 Å below where it would touch the slab from above (by covalent radii).", "doubts": ["Some of these results are doubtful; see the notes after them."], "energies_eV": {"barrier for hopping, in the easiest direction": {"rev-vdW-DF2": 0.497}, "barrier for hopping, in any other direction": {"rev-vdW-DF2": 0.605}, "adsorption energy": {"rev-vdW-DF2": -3.405, "r²SCAN+rVV10": -2.882}, "adsorption energy in the rearranged structure": {"rev-vdW-DF2": -3.898}}, "not_found": ["r²SCAN+rVV10 lacks a value where it didn't converge on such a point near the leading method's.", "r²SCAN+rVV10 lacks a value where a point relaxed away to another place.", "RPBE has no barrier for hopping in any other direction, as its search ended at its limit of paths or time with no route for that.", "The barrier for hopping in the easiest direction isn't given in RPBE, as atoms of this thin slab's middle layer have come off the held one.", "The adsorption energy isn't given in RPBE, as atoms of this thin slab's middle layer have come off the held one."], "agreement_between_methods": ["The adsorption energy spans 0.523 eV among these 2 methods, or 17% of their mean size.", "They agree on the sign of each energy that more than one of them gives."], "routes_in_rev-vdW-DF2": {"barrier for hopping, in the easiest direction": "On the corrected potential the route has 4 moves, of 4.0, 2.9, 2.8 and 4.0 Å, and advances by (0.0, 6.2) Å.", "barrier for hopping, in any other direction": "On the corrected potential the route has 5 moves, of 4.0, 0.5, 1.9, 4.2 and 2.0 Å, and advances by (-12.4, 0.0) Å."}, "sites_and_saddles_in_rev-vdW-DF2": {"lowest site": {"nearest_neighbours_A": "1 N at 1.80, 1 Ta at 2.45, 1 Ta at 2.46", "height_over_the_clean_slab's_outermost_atom_A": 1.18, "most_displaced_atom_of_the_slab": "N, by 0.25 Å", "adatom's_Bader_charge_e": -0.2, "adatom's_Hirshfeld_moment_muB": 0.2, "cell's_moment_muB": 0.23, "change_in_the_work_function_eV": 0.08, "atoms_around_the_adatom_A": "Co 0.00 0.00 0.00; N 0.66 0.00 -1.68; Ta -1.17 -1.51 -1.54; Ta -1.17 1.51 -1.54; N -2.76 0.00 -1.33; Ta 2.17 -1.65 -1.64; Ta 2.17 1.66 -1.65; N 0.50 -3.11 -1.53; N 0.50 3.12 -1.53; Ta 0.35 0.00 -3.79; N 3.60 0.00 -1.36"}, "saddle of the hop in the easiest direction": {"energy_over_the_lowest_site_eV": 0.497, "nearest_neighbours_A": "1 N at 1.87, 1 N at 2.19, 2 Ta at 2.37", "height_over_the_clean_slab's_outermost_atom_A": 1.03, "most_displaced_atom_of_the_slab": "Ta, by 0.23 Å", "adatom's_Bader_charge_e": 0.03, "adatom's_Hirshfeld_moment_muB": 0.69, "cell's_moment_muB": 0.61, "change_in_the_work_function_eV": 0.09, "adatom's_rough_share_of_the_motion_along_the_path": 0.66, "atoms_around_the_adatom_A": "Co 0.00 0.00 0.00; N -1.30 0.00 -1.35; N 1.90 0.00 -1.09; Ta 0.48 1.78 -1.50; Ta 0.48 -1.78 -1.50; Ta -2.84 1.51 -1.51; Ta -2.84 -1.51 -1.51; N -1.15 3.15 -1.41; N -1.15 -3.15 -1.41; Ta -1.30 0.00 -3.62; N 2.02 3.15 -1.11; N 2.02 -3.15 -1.11; N 0.38 1.39 -3.64; N 0.39 -1.39 -3.64; Ta 3.42 1.50 -1.53; Ta 3.42 -1.50 -1.53; Ta 2.06 0.00 -3.53"}, "saddle of the hop in another direction": {"energy_over_the_lowest_site_eV": 0.605, "nearest_neighbours_A": "1 N at 1.97, 1 N at 2.13, 2 Ta at 2.34", "height_over_the_clean_slab's_outermost_atom_A": 1.2, "most_displaced_atom_of_the_slab": "N, by 0.31 Å", "adatom's_Bader_charge_e": 0.04, "adatom's_Hirshfeld_moment_muB": 0.69, "cell's_moment_muB": 0.78, "change_in_the_work_function_eV": 0.06, "adatom's_rough_share_of_the_motion_along_the_path": 0.71, "atoms_around_the_adatom_A": "Co 0.00 0.00 0.00; N 1.30 0.00 -1.48; N -1.93 0.00 -0.89; Ta -0.44 1.60 -1.66; Ta -0.44 -1.60 -1.66; Ta 2.85 1.59 -1.67; Ta 2.85 -1.59 -1.67; N 1.20 -3.12 -1.56; N 1.20 3.12 -1.56; N -1.89 -3.12 -1.35; N -1.89 3.12 -1.35; Ta 1.06 0.00 -3.77; Ta -3.34 -1.46 -1.66; Ta -3.34 1.46 -1.66; Ta -1.80 0.00 -3.69"}, "rearranged structure": {"energy_over_the_lowest_site_eV": -0.493, "nearest_neighbours_A": "1 N at 1.75, 2 Ta at 2.43", "height_over_the_clean_slab's_outermost_atom_A": 1.1, "most_displaced_atom_of_the_slab": "N, by 1.56 Å, with its neighbours 1 Co at 1.75, 2 Ta at 2.01 Å", "adatom's_Bader_charge_e": -0.18, "adatom's_Hirshfeld_moment_muB": 0.0, "change_in_the_work_function_eV": 0.23, "atoms_around_the_adatom_A": "Co 0.00 0.00 0.00; N 1.75 0.00 -0.10; Ta -1.00 -1.57 -1.55; Ta -1.00 1.57 -1.55; Ta 2.07 -1.47 -1.43; Ta 2.07 1.47 -1.43; N -2.60 0.00 -1.48; N 0.62 -3.10 -1.24; N 0.61 3.10 -1.24; Ta 0.67 0.00 -3.51; N -1.00 -1.39 -3.74; N -1.00 1.39 -3.74; N 3.84 0.00 -1.58"}}, "in_the_other_searches": {"RPBE": {"lowest site": {"nearest_neighbours_A": "2 N at 1.96, 2 Ta at 2.38", "size_of_the_adatom's_moment_muB": 0.0}, "saddle of the easiest hop": {"nearest_neighbours_A": "2 N at 2.45, 2 Ta at 2.53", "size_of_the_adatom's_moment_muB": 1.96}}}, "clean_surface": {"work_function_eV": {"rev-vdW-DF2": 3.69, "r²SCAN+rVV10": 3.33, "RPBE": 3.24}, "top_layer's_d_band_centre_from_the_Fermi_level_eV": {"rev-vdW-DF2": {"Ta": 0.46}}, "largest_Hirshfeld_moment_of_an_atom_muB": {"rev-vdW-DF2": 0.0, "r²SCAN+rVV10": 0.34, "RPBE": 0.0}}, "free_atom": {"moment_muB": {"rev-vdW-DF2": 3.0, "r²SCAN+rVV10": 3.0, "RPBE": 3.0}}, "notes_on_the_results": {"doubts": ["A structure from another search, in which atoms of this thin slab's middle layer have come off the held one, lies 0.08 eV lower in r²SCAN+rVV10. It isn't counted as a site.", "The search in RPBE ended with a site or path that DFT hadn't converged and that might change a barrier.", "The search in RPBE stopped at its limit of paths or time, with rival routes untraced, so a barrier may be too high, and the direction that is called the easiest is only the easiest that was found.", "RPBE converged on a lower minimum than the one given, which the search's last paths don't include, so it may have missed a lower site.", "The search met a structure in which the atom has gone beneath the surface, or displaced or reacted with its atoms, and which is 0.49 eV lower in rev-vdW-DF2 and 1.52 eV lower in RPBE. So any barriers are those of a metastable adatom, and the barrier to that structure, which wasn't calculated, may be lower.", "In RPBE a path between sites that is lower than the hop leads down into a rearranged structure, on the corrected potential. It wasn't counted as a hop, so the atom may well sink or react before it hops, and no rates are given.", "The methods give the adatom unlike spins at its lowest site, with 0.2 μB in rev-vdW-DF2, 2.1 μB in r²SCAN+rVV10 and 0.0 μB in RPBE.", "The clean slab is magnetic in r²SCAN+rVV10 (up to 0.34 μB on an atom), but not in rev-vdW-DF2 and RPBE. That magnetism may be an error of the functional, which its values then carry."]}, "run_times": ["r²SCAN+rVV10 relaxation of a clean slab (96 atoms): 7,028 s on 16 vCPUs (AMD EPYC).", "rev-vdW-DF2 relaxation of a clean slab, 2 runs (96 atoms): 578 to 790 s each on 16 vCPUs (AMD EPYC).", "search for sites and paths on the learned potential PET-OMat-S v1.0.0 (97 atoms): 518 s on 8 vCPUs (AMD EPYC).", "rev-vdW-DF2 single points that steer the search in the DFT code, 25 runs (97 atoms): 204 to 722 s each on 16 vCPUs (AMD EPYC).", "search for sites and paths on the learned potential PET-OMat-S v1.0.0, corrected to the DFT points so far, 15 runs (97 atoms): 281 to 3,935 s each on 8 vCPUs (AMD EPYC, Intel Xeon).", "rev-vdW-DF2 points that settle a minimum, and its search for lower states, in the DFT code, 4 runs (97 atoms): 1,410 to 3,413 s each on 16 vCPUs (AMD EPYC).", "rev-vdW-DF2 points that settle a saddle, and its search for lower states, in the DFT code, 12 runs (97 atoms): 595 to 2,367 s each on 32 vCPUs (AMD EPYC, Intel Xeon).", "rev-vdW-DF2 points that settle a saddle, and its search for lower states, in the DFT code, 2 runs (97 atoms): 954 to 2,225 s each on 16 vCPUs (AMD EPYC).", "rev-vdW-DF2 points that settle a minimum, and its search for lower states, in the DFT code (97 atoms): 914 s on 32 vCPUs (AMD EPYC).", "rev-vdW-DF2 single point of a clean slab, with the search for lower states, in the DFT code (96 atoms): 542 s on 16 vCPUs (AMD EPYC).", "rev-vdW-DF2 states of a free atom in the DFT code (1 atoms): 67 s on 8 vCPUs (AMD EPYC).", "rev-vdW-DF2 single points for the adatom's vibrations in the DFT code, 3 runs (97 atoms): 1,570 to 2,421 s each on 16 vCPUs (AMD EPYC).", "r²SCAN+rVV10 single point of a clean slab, with the search for lower states, in the DFT code (96 atoms): 1,114 s on 32 vCPUs (AMD EPYC).", "r²SCAN+rVV10 states of a free atom in the DFT code (1 atoms): 152 s on 8 vCPUs (AMD EPYC).", "r²SCAN+rVV10 points that settle a saddle, and its search for lower states, in the DFT code, 20 runs (97 atoms): 1,828 to 25,007 s each on 32 vCPUs (AMD EPYC, AMD EPYC 9755, Intel Xeon, Intel Xeon 6975P-C).", "r²SCAN+rVV10 points that settle a minimum, and its search for lower states, in the DFT code, 3 runs (97 atoms): 2,892 to 5,202 s each on 32 vCPUs (AMD EPYC, Intel Xeon).", "r²SCAN+rVV10 single points that steer the search in the DFT code, 33 runs (97 atoms): 903 to 3,518 s each on 32 vCPUs (AMD EPYC, AMD EPYC 9755, Intel Xeon, Intel Xeon 6975P-C).", "search for sites and paths on the learned potential PET-OMat-S v1.0.0, corrected to the DFT points so far, 13 runs (97 atoms): 369 to 4,643 s each on 16 vCPUs (AMD EPYC, Intel Xeon).", "r²SCAN+rVV10 single points that steer the search in the DFT code, 4 runs (97 atoms): 2,150 to 3,716 s each on 16 vCPUs (Intel Xeon, Intel Xeon 6975P-C).", "r²SCAN+rVV10 points that settle a minimum, and its search for lower states, in the DFT code, 2 runs (97 atoms): 3,269 to 7,022 s each on 16 vCPUs (AMD EPYC, Intel Xeon 6975P-C).", "r²SCAN+rVV10 points that settle a saddle, and its search for lower states, in the DFT code (97 atoms): 2,072 s on 16 vCPUs (AMD EPYC).", "r²SCAN+rVV10 single points that steer the search in the DFT code, 2 runs (97 atoms): 81 to 94 s each on one H100.", "r²SCAN+rVV10 points that settle a saddle, and its search for lower states, in the DFT code, 3 runs (97 atoms): 246 to 591 s each on one H100.", "r²SCAN+rVV10 points that settle a minimum, and its search for lower states, in the DFT code, 2 runs (97 atoms): 246 to 438 s each on one H100.", "RPBE relaxation of a clean slab, 2 runs (96 atoms): 728 to 980 s each on 16 vCPUs (AMD EPYC).", "RPBE single point of a clean slab, with the search for lower states, in the DFT code (96 atoms): 894 s on 16 vCPUs (AMD EPYC).", "RPBE states of a free atom in the DFT code (1 atoms): 26 s on 8 vCPUs (AMD EPYC).", "RPBE points that settle a saddle, and its search for lower states, in the DFT code, 6 runs (97 atoms): 1,457 to 3,835 s each on 16 vCPUs (AMD EPYC, Intel Xeon).", "RPBE points that settle a minimum, and its search for lower states, in the DFT code, 7 runs (97 atoms): 2,659 to 6,190 s each on 16 vCPUs (AMD EPYC, Intel Xeon).", "RPBE points that settle a saddle, and its search for lower states, in the DFT code, 15 runs (97 atoms): 1,040 to 13,240 s each on 32 vCPUs (AMD EPYC, Intel Xeon, Intel Xeon 6975P-C).", "RPBE single points that steer the search in the DFT code, 44 runs (97 atoms): 587 to 3,972 s each on 16 vCPUs (AMD EPYC, AMD EPYC 9755, Intel Xeon, Intel Xeon 6975P-C, Intel Xeon Platinum 8259CL, Intel Xeon Platinum 8488C).", "RPBE points that settle a minimum, and its search for lower states, in the DFT code, 4 runs (97 atoms): 2,350 to 6,682 s each on 32 vCPUs (AMD EPYC, Intel Xeon).", "RPBE points that settle a minimum, and its search for lower states, in the DFT code (97 atoms): 295 s on one H100.", "rev-vdW-DF2 points that settle a minimum, and its search for lower states, in the DFT code (97 atoms): 83 s on one H100."]}